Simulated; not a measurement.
{"title": "On GaF₃(01-12) at its sixfold site, one Ga atom takes 1 TMEDA", "sort": "ligand addition", "process": "A model of a step in thermal atomic layer etching. Materials and reagents are varied systematically, so this pair needn't be a known or workable etch.", "surface": "GaF₃(01-12) at its sixfold site. The reacting atom is one of the top Ga atoms, chosen for its bonds to F. It starts with 6 F as neighbours, of which 1 F is terminal.", "notation": "Each energy is that of its equation's right side less the left, so it's negative where energy is released. What isn't in square brackets is a gas. TMEDA is tetramethylethylenediamine.", "series": [{"series": "On fluorides and fluorinated surfaces, a metal atom takes 1 TMEDA", "what_changes": "the surface", "here": "GaF₃(01-12) at its sixfold site"}, {"series": "On surfaces of GaF₃, a metal atom takes 1 TMEDA", "what_changes": "the face or the site", "here": "GaF₃(01-12) at its sixfold site"}, {"series": "On GaF₃(01-12) at its sixfold site, one Ga atom takes 1 of a neutral base", "what_changes": "the ligand", "here": "TMEDA"}], "method": {"slab": "The slab was cut from the crystal, at r²SCAN+rVV10's lattice, as a stoichiometric and nonpolar one whose ending the learned potential PET-MAD chose. Both its sides were relaxed in r²SCAN+rVV10 before its lowest atoms were held. For this record DFT relaxed all but the 56 held atoms of the slab's 192 (Ga₄₈F₁₄₄), in a periodic cell of 14.21 by 14.21 Å at 86° (2.01 nm²) that is 30 Å high.", "dft": "Plane-wave PAW DFT in our DFT code, with a cutoff of 570 eV (around which the plane waves fade out), the Γ point alone, Gaussian smearing of 0.02 eV and a dipole correction. Each gas is one molecule in a box, at the same cutoff. Structures were converged on r²SCAN+rVV10's own forces, to 0.03 eV/Å unless a doubt says otherwise, by our optimiser, in which a learned potential only chooses the next point. Each energy is then a single point with a search for lower electronic states, magnetic ones included. The values in HSE06-D3(BJ), rev-vdW-DF2, RPBE and ωB97M-V are such single points on r²SCAN+rVV10's structures, and not those methods' own minima or saddles. RPBE has no dispersion term, so can put a state that dispersion binds, as it does a large adsorbed molecule, far too high.", "search": "Each changed surface was searched with the potential PET-MAD-S 1.6, learned from r²SCAN without spin, with D3(BJ) added, in 144 to 816 relaxations from random starts, short hot dynamics, ligands placed anew and hops of anions. Only forms in which every ligand is whole and bonded to the reacting atom, and no other metal atom has moved by over 1.6 Å, were counted. Those counts include a deeper search, from new starts and with more moves of anions, for the surface without its Ga atom and 3 F. The vacancy was also searched without the limit on moves. Molecules' shapes and spins were searched with the learned potential OrbMol-v2. DFT relaxed the lowest one or few of each, and its own lowest is given. A lower form may exist.", "crystal": "The bulk crystal is GaF₃ in the space group R-3c, relaxed in r²SCAN+rVV10, with a 5×5×5 mesh of k-points."}, "known_errors": ["This sort of step hasn't been checked against measurements on surfaces.", "A search with twice the effort and another seed led DFT to a form of one of the changed surfaces over 0.1 eV lower in 11 of 46 repeated cases (by up to 1.33 eV). Those repeats were made without any deeper search. On halides, slabs with 1.5 to 2.1 times the atoms changed 12 cases' energies by 0.076 eV on average (2.1% of their mean size), and by at most 0.22. VASP, on the same structures and where it found the same total moments, changed 26 cases' energies by 0.035 eV on average (1.3% of their mean size), and by at most 0.18. A finer k-mesh changed 24 cases' energies by 0.007 eV on average (0.2% of their mean size), and by at most 0.08.", "With two or more ligands on the atom, one search alone can miss a far lower form. ", "Molecules and crystals passed our check of the changes between like cases, against measured or tabulated enthalpies, which include the vibrations that these energies lack. r²SCAN+rVV10's mean errors, with their shares of the enthalpies' mean size, were 0.17 eV (5%) for 19 sublimations of halides, 0.10 eV (9%) for 13 gaseous dimers and adducts, 0.31 eV (33%) for 9 gas reactions that each exchange two to four F for Cl (half of it from InF₃ alone) and 0.33 eV (35%) for 4 reactions that form gaseous acetylacetonates. In the first two groups its values mostly lie above the enthalpies. On r²SCAN+rVV10's structures the four shares were 4, 8, 50 and 52% in HSE06-D3(BJ); 11, 10, 39 and 46% in rev-vdW-DF2; 43, 42, 41 and 53% in RPBE; 4, 5, 35 and 24% in ωB97M-V.", "Energies are electronic ones, extrapolated to no smearing, with no zero-point, thermal or entropy terms and no spin–orbit coupling. They hold for this slab and coverage, and the slab's size wasn't varied for this case.", "These are differences between minima. No barrier was calculated, nor any decomposition of the ligands, and each gas is the one written molecule, though some would condense or form larger ones."], "values": [{"quantity": "energy to take up the last ligand", "definition": "[the starting surface] + TMEDA → [the surface with 1 TMEDA on its Ga atom]", "eV": {"r²SCAN+rVV10": -3.37, "HSE06-D3(BJ)": -2.9, "rev-vdW-DF2": -2.79, "RPBE": -0.46, "ωB97M-V": -3.32}, "agreement": "The 4 methods with dispersion agree on the sign, and span 0.58 eV, or 17% of r²SCAN+rVV10's value. RPBE, without dispersion, has the same sign as r²SCAN+rVV10."}, {"quantity": "energy for the atom to leave with its ligands", "definition": "[the surface with 1 TMEDA on its Ga atom] → [the surface without its Ga atom and 3 F] + GaF₃(TMEDA)", "eV": {"r²SCAN+rVV10": 5.67, "HSE06-D3(BJ)": 4.91, "rev-vdW-DF2": 4.39, "RPBE": 1.23, "ωB97M-V": 5.44}, "agreement": "The 4 methods with dispersion agree on the sign, and span 1.28 eV, or 23% of r²SCAN+rVV10's value. RPBE, without dispersion, has the same sign as r²SCAN+rVV10."}, {"quantity": "energy for the atom to leave as its plain halide", "definition": "[the starting surface] → [the surface without its Ga atom and 3 F] + GaF₃", "eV": {"r²SCAN+rVV10": 4.67, "HSE06-D3(BJ)": 4.11, "rev-vdW-DF2": 3.62, "RPBE": 2.06, "ωB97M-V": 4.39}, "agreement": "The 4 methods with dispersion agree on the sign, and span 1.05 eV, or 22% of r²SCAN+rVV10's value. RPBE, without dispersion, has the same sign as r²SCAN+rVV10."}, {"quantity": "energy of the whole removal from this site", "definition": "[the starting surface] + TMEDA → [the surface without its Ga atom and 3 F] + GaF₃(TMEDA)", "eV": {"r²SCAN+rVV10": 2.3, "HSE06-D3(BJ)": 2.01, "rev-vdW-DF2": 1.6, "RPBE": 0.77, "ωB97M-V": 2.12}, "agreement": "The 4 methods with dispersion agree on the sign, and span 0.70 eV, or 30% of r²SCAN+rVV10's value. RPBE, without dispersion, has the same sign as r²SCAN+rVV10."}, {"quantity": "energy of the vacancy's healing", "definition": "[the surface without its Ga atom and 3 F] → [the surface without its Ga atom and 3 F, with its other metal atoms free to change sites]", "eV": {"r²SCAN+rVV10": -0.97, "HSE06-D3(BJ)": -0.92, "rev-vdW-DF2": -0.96, "RPBE": -1.15, "ωB97M-V": -0.94}, "agreement": "The 4 methods with dispersion agree on the sign, and span 0.05 eV, or 5% of r²SCAN+rVV10's value. RPBE, without dispersion, has the same sign as r²SCAN+rVV10."}, {"quantity": "energy of the whole removal from the bulk crystal", "definition": "[one Ga atom's share of the bulk crystal] + TMEDA → GaF₃(TMEDA)", "eV": {"r²SCAN+rVV10": 0.56, "HSE06-D3(BJ)": 0.43, "rev-vdW-DF2": 0.19, "RPBE": -0.15, "ωB97M-V": 0.49}, "agreement": "The 4 methods with dispersion agree on the sign, and span 0.37 eV, or 66% of r²SCAN+rVV10's value. RPBE, without dispersion, has the opposite sign to r²SCAN+rVV10."}], "notes": ["With 1 TMEDA, 1 of the surface's own F has gone to a new site, and that state's energy includes this, on which the methods can differ much.", "The energies of leaving and removal are to the vacancy at the atom's own site. Adding the energy of healing gives them once its neighbours have moved."], "states": {"about": "All of these are r²SCAN+rVV10's, unless a key names another method. An atom's number is its place in the cell, and a bonded neighbour is any atom within about 1.3 times the sum of the covalent radii. A slab's gap and edges are those of the whole thin slab at its k-points, surface states and underside included, so they aren't the material's own. Where a molecule has no bound empty level, its LUMO is a state of its box. The dipole is the whole cell's, and is positive where its positive end is on top. Numbers differ from state to state. Positions are those of the reacting atom, its ligands and their bonded neighbours, or of the atoms around a vacancy, with the vacuum along +z.", "each": [{"state": "the starting surface", "formula": "Ga₄₈F₁₄₄", "bonded_neighbours_Å": {"Ga46": "F182 1.74, F141 1.92, F149 1.94, F171 1.94, F168 1.96, F128 1.96"}, "bonds_that_tie_it_to_the_surface_Å": {"Ga46": [1.92, 1.94, 1.94, 1.96, 1.96]}, "bader_charges_e": {"Ga46": 2.22}, "gap_eV": {"r²SCAN+rVV10": 4.49, "HSE06-D3(BJ)": 6.03}, "band_edges_from_the_vacuum_eV": {"r²SCAN+rVV10": {"highest_filled": -10.25, "lowest_empty": -5.76}, "HSE06-D3(BJ)": {"highest_filled": -11.43, "lowest_empty": -5.4}}, "dipole_e_Å": 0.0, "positions_Å": "Ga46 4.77 7.76 15.10; F128 5.06 7.21 13.24; F141 6.63 7.32 15.37; F149 4.32 5.91 15.44; F168 5.35 9.52 14.47; F171 2.97 8.10 14.45; F182 4.41 8.32 16.70"}, {"state": "the surface with 1 TMEDA on its Ga atom", "formula": "Ga₄₈C₆H₁₆N₂F₁₄₄", "other_starts_relaxed_by_dft_lie_higher_by_eV": [0.07, 0.28], "bonded_neighbours_Å": {"Ga46": "F149 1.86, F171 1.86, F168 1.93, F128 1.96, F141 1.96, N193 2.07"}, "bonds_that_tie_it_to_the_surface_Å": {"Ga46": [1.86, 1.86, 1.93, 1.96, 1.96]}, "ligands'_bonds_to_metal_atoms_Å": ["TMEDA: N193–Ga46 2.07, N198–Ga34 2.11"], "rise_from_its_starting_place_Å": 0.03, "bader_charges_e": {"Ga46": 2.15, "N193": -1.08, "N198": -1.06, "sum over the ligands": 0.46}, "gap_eV": {"r²SCAN+rVV10": 4.21, "HSE06-D3(BJ)": 5.32}, "band_edges_from_the_vacuum_eV": {"r²SCAN+rVV10": {"highest_filled": -8.41, "lowest_empty": -4.2}, "HSE06-D3(BJ)": {"highest_filled": -9.14, "lowest_empty": -3.81}}, "dipole_e_Å": 1.75, "positions_Å": "Ga34 4.51 4.19 15.10; Ga46 4.78 7.78 15.13; F128 5.12 7.38 13.24; F141 6.67 7.27 15.27; F149 4.15 6.03 15.24; F168 5.41 9.59 14.85; F171 3.08 8.30 14.54; N193 4.81 8.00 17.18; C194 6.14 8.39 17.73; C195 3.86 9.08 17.60; C196 4.35 6.72 17.84; C197 5.32 5.55 17.65; N198 4.73 4.24 17.19; C199 3.44 3.99 17.89; C200 5.68 3.19 17.66; H201 6.03 8.58 18.80; H202 6.87 7.60 17.58; H203 6.49 9.30 17.24; H204 2.87 8.89 17.20; H205 4.24 10.04 17.26; H206 3.82 9.09 18.69; H207 3.36 6.52 17.45; H208 4.26 6.95 18.90; H209 5.80 5.33 18.61; H210 6.13 5.79 16.97; H211 3.14 2.96 17.70; H212 3.60 4.12 18.97; H213 2.65 4.66 17.55; H214 5.65 3.16 18.75; H215 5.37 2.22 17.27; H216 6.69 3.44 17.34"}, {"state": "TMEDA", "formula": "C₆H₁₆N₂", "bader_charges_e": {"N6": -1.03}}, {"state": "the surface without its Ga atom and 3 F", "formula": "Ga₄₇F₁₄₁", "other_starts_relaxed_by_dft_lie_higher_by_eV": [0.04, 0.28, 0.29, 0.38], "bonded_neighbours_Å": {"F178": "Ga34 1.86, Ga44 2.02", "F165": "Ga42 1.74", "F140": "Ga31 1.74", "F127": "Ga25 1.88, Ga34 1.93", "Ga34": "F147 1.80, F148 1.85, F178 1.86, F127 1.93, F170 1.94", "Ga44": "F168 1.84, F95 1.85, F171 1.87, F169 1.95, F178 2.02, F179 2.05", "Ga35": "F177 1.73, F162 1.84, F142 1.87, F149 1.89, F143 1.94"}, "gap_eV": {"r²SCAN+rVV10": 4.25, "HSE06-D3(BJ)": 5.78}, "dipole_e_Å": 0.52, "positions_Å": "Ga34 4.30 5.63 14.39; Ga35 4.36 0.48 15.04; Ga44 1.24 7.34 14.86; F127 5.02 6.93 13.16; F140 6.70 7.30 15.70; F165 5.46 9.54 14.65; F178 3.23 7.01 15.01"}, {"state": "GaF₃(TMEDA)", "formula": "GaC₆H₁₆N₂F₃", "bonded_neighbours_Å": {"Ga1": "F4 1.78, F2 1.79, F3 1.79, N10 2.15, N5 2.22"}, "bader_charges_e": {"Ga1": 2.02, "F2": -0.77, "F3": -0.77, "F4": -0.76, "N5": -1.07, "N10": -1.08}, "homo_lumo_gap_eV": {"r²SCAN+rVV10": 6.28, "HSE06-D3(BJ)": 6.71}, "positions_Å": "Ga1 7.58 10.00 8.73; F2 8.78 11.11 8.02; F3 6.57 9.49 7.34; F4 6.30 10.56 9.83; N5 8.83 9.99 10.57; C6 8.12 9.41 11.71; C7 9.21 11.37 10.88; C8 10.01 9.19 10.19; C9 9.56 7.87 9.60; N10 8.59 8.11 8.50; C11 9.30 8.26 7.21; C12 7.62 7.00 8.40; H13 7.28 10.06 11.95; H14 7.72 8.43 11.47; H15 8.78 9.32 12.58; H16 9.73 11.80 10.03; H17 9.84 11.40 11.78; H18 8.30 11.95 11.06; H19 10.66 9.01 11.05; H20 10.56 9.77 9.45; H21 10.42 7.30 9.23; H22 9.07 7.26 10.36; H23 8.57 8.53 6.45; H24 10.03 9.06 7.28; H25 9.79 7.32 6.95; H26 6.93 7.23 7.59; H27 8.14 6.06 8.21; H28 7.06 6.92 9.33"}, {"state": "GaF₃", "formula": "GaF₃", "bonded_neighbours_Å": {"Ga1": "F4 1.72, F2 1.72, F3 1.72"}, "bader_charges_e": {"Ga1": 2.07, "F4": -0.69}}, {"state": "the surface without its Ga atom and 3 F, with its other metal atoms free to change sites", "formula": "Ga₄₇F₁₄₁", "other_starts_relaxed_by_dft_lie_higher_by_eV": [0.09, 0.1, 0.11, 0.23], "bonded_neighbours_Å": {"F168": "Ga31 1.72", "Ga31": "F168 1.72, F139 1.84, F138 1.90, F165 1.91, F127 2.01", "F165": "Ga42 1.85, Ga31 1.91", "F127": "Ga25 1.86, Ga31 2.01", "Ga34": "F140 1.72, F149 1.84, F147 1.87, F146 1.92, F171 1.93", "Ga36": "F177 1.76, F146 1.85, F89 1.87, F101 1.88, F104 1.91", "Ga44": "F95 1.85, F170 1.86, F169 1.89, F172 1.95, F97 1.98, F96 1.99", "Ga15": "F174 1.71, F179 1.89, F137 1.90, F99 1.91, F95 1.92"}, "gap_eV": {"r²SCAN+rVV10": 4.44, "HSE06-D3(BJ)": 5.98}, "dipole_e_Å": 0.3}]}, "run_times": ["r²SCAN+rVV10 relaxation in our DFT code, with the learned potential PET-MAD choosing the steps, 14 runs (188 to 216 atoms): 59 to 649 s each on 16 vCPUs (AMD EPYC, Intel Xeon).", "r²SCAN+rVV10 single point in our DFT code, with a search for lower electronic states, 14 runs (188 to 216 atoms): 106 to 351 s each on 16 vCPUs (AMD EPYC, Intel Xeon, Intel Xeon 6975P-C).", "search for low forms with the learned potential PET-MAD and D3(BJ), 6 runs (188 to 216 atoms): 3,352 to 7,523 s each on 16 vCPUs (AMD EPYC, Intel Xeon).", "rev-vdW-DF2 single point in our DFT code, with a search for lower electronic states, 4 runs (188 to 216 atoms): 71 to 212 s each on 16 vCPUs (AMD EPYC, Intel Xeon).", "RPBE single point in our DFT code, with a search for lower electronic states, 4 runs (188 to 216 atoms): 50 to 232 s each on 16 vCPUs (AMD EPYC, Intel Xeon, Intel Xeon 6975P-C).", "HSE06-D3(BJ) single point in our DFT code, with a search for lower electronic states (192 atoms): 21 s on one H200.", "ωB97M-V single point in our DFT code, with a search for lower electronic states (192 atoms): 58 s on one H200.", "HSE06-D3(BJ) single point in our DFT code, with a search for lower electronic states (216 atoms): 25 s on one H100.", "ωB97M-V single point in our DFT code, with a search for lower electronic states, 3 runs (188 to 216 atoms): 56 to 92 s each on one H100.", "search for a molecule's low forms with the learned potential OrbMol-v2, 3 runs (4 to 28 atoms): 16 to 60 s each on 8 vCPUs (AMD EPYC).", "r²SCAN+rVV10 relaxation of a molecule in our DFT code, with the learned potential OrbMol-v2 choosing the steps, 3 runs (4 to 28 atoms): 16 to 43 s each on 16 vCPUs (AMD EPYC).", "r²SCAN+rVV10 single point of a molecule in our DFT code, with a search for lower electronic states, 2 runs (4 to 24 atoms): 29 to 62 s each on 8 vCPUs (AMD EPYC).", "rev-vdW-DF2 single point of a molecule in our DFT code, with a search for lower electronic states, 2 runs (4 to 24 atoms): 20 to 32 s each on 8 vCPUs (AMD EPYC).", "RPBE single point of a molecule in our DFT code, with a search for lower electronic states, 2 runs (4 to 24 atoms): 10 to 18 s each on 8 vCPUs (AMD EPYC).", "HSE06-D3(BJ) single point of a molecule in our DFT code, with a search for lower electronic states, 2 runs (24 to 28 atoms): 10 to 14 s each on one H200.", "ωB97M-V single point of a molecule in our DFT code, with a search for lower electronic states, 2 runs (24 to 28 atoms): 22 to 26 s each on one H200.", "HSE06-D3(BJ) single point in our DFT code, with a search for lower electronic states, 2 runs (188 atoms): 686 to 738 s each on 16 vCPUs (AMD EPYC, Intel Xeon).", "a run of our DFT code that needed more memory, 2 runs (188 atoms): 745 to 1,726 s each on 16 vCPUs (Intel Xeon).", "r²SCAN+rVV10 single point of a molecule in our DFT code, with a search for lower electronic states (28 atoms): 39 s on 16 vCPUs (AMD EPYC).", "rev-vdW-DF2 single point of a molecule in our DFT code, with a search for lower electronic states (28 atoms): 43 s on 16 vCPUs (AMD EPYC).", "RPBE single point of a molecule in our DFT code, with a search for lower electronic states (28 atoms): 25 s on 16 vCPUs (AMD EPYC).", "HSE06-D3(BJ) single point of a molecule in our DFT code, with a search for lower electronic states (4 atoms): 23 s on 8 vCPUs (AMD EPYC).", "ωB97M-V single point of a molecule in our DFT code, with a search for lower electronic states (4 atoms): 61 s on 8 vCPUs (AMD EPYC).", "r²SCAN+rVV10 single point of the bulk crystal in our DFT code, with a search for lower electronic states (8 atoms): 5 s on 16 vCPUs (AMD EPYC).", "rev-vdW-DF2 single point of the bulk crystal in our DFT code, with a search for lower electronic states (8 atoms): 5 s on 16 vCPUs (AMD EPYC).", "RPBE single point of the bulk crystal in our DFT code, with a search for lower electronic states (8 atoms): 4 s on 16 vCPUs (AMD EPYC).", "HSE06-D3(BJ) single point of the bulk crystal in our DFT code, with a search for lower electronic states (8 atoms): 56 s on 16 vCPUs (AMD EPYC).", "ωB97M-V single point of the bulk crystal in our DFT code, with a search for lower electronic states (8 atoms): 18 s on one H200."]}